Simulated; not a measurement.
{"property": "binding energies and charge levels of a defect pair", "host": "zinc-blende InP", "formula": "InP", "space_group": "F-43m", "defect": "Cd on a site of In next to Si on a site of In", "symbol": "Cd_In–Si_In", "method": "The defects' values and the gaps are calculated by DFT, and not measured. The main ones are the hybrid HSE06's, with r²SCAN's beside them where those were obtained. The program is the DFT code, a plane-wave PAW code, at 420 eV, with one mean-value k-point in each supercell. In every functional the cell is held at r²SCAN's lattice, and the host's sites and the distances between them are r²SCAN's. At each charge r²SCAN relaxed many starts in the small cell (sites, bonds made or broken, spins and random moves), and the best of those in the main cell. HSE06 then relaxed the best few at the charges that might be stable, with further starts where a carrier might settle on one atom. In the main cell the lowest states' energies add r²SCAN's change from that k-point to a 2×2×2 mesh. Charged cells have Kumagai and Oba's correction (Phys. Rev. B 89, 195205), by our own code, with the static permittivity. Band edges are the perfect crystal's in the same functional, a hybrid's from a coarse mesh plus r²SCAN's change to a fine one, and they aren't shifted to the measured gap. As a check of the size, r²SCAN's lowest structures were relaxed again in the large cell. There is no spin–orbit coupling, dispersion term or vibrational energy. Each run's spin is collinear and fixed. Open shells with no net spin were tried only on dangling bonds in a covalent crystal, or where some moments had turned over by themselves. Holes on separate anions were mostly tried only with parallel spins, so their net spin is undecided.", "known_error": "Against 60 measured levels of pairs, most of them in Si and none a deep one in an oxide, this method's HSE06 missed by 0.09 eV on average and by at most 0.42, so close levels or spins may be in the wrong order, and 14 of the 60 came out metastable or at or beyond a band's edge. Against 18 measured binding energies HSE06 missed by 0.21 eV on average and by at most 0.74, nearly always binding too strongly. Other functionals' values weren't checked against measurements. Levels in wide-gap oxides and nitrides are probably less sure, since they move with the share of exact exchange. The large cell moved about 95% of r²SCAN's levels and bindings by 0.09 eV or less, though it tends to move a layered host's further. Searching 61 defects again, with three times the random moves, found a lower state in HSE06 for 5 of them, by 0.2 to 0.5 eV, and at 7 of 183 stable charges.", "definitions": "The two parts are nearest neighbours of their kinds of site, and an interstitial lies beside its partner or on an atom beside it. A binding energy is the separate parts' energy less the pair's, so it's positive where they attract. At a fixed charge the parts share it in the cheapest way that their counted states allow, which may leave a hole (h⁺) or an electron (e⁻) to the crystal. At a given Fermi level each has its own stable charge, and electrons come and go at that level. A neutral defect is the lowest of its neutral state and its charged ones with their carriers given to the crystal, at the band's edge or self-trapped. Each charge has the lowest sites, shape and spin that were found for it, so a level may join states on unlike sites. Levels are thermodynamic. Stable charges, structures and unlabelled values are HSE06's. A level at or just beyond an edge is of a localised state, and may lie inside the real gap, above all where HSE06's is too narrow. Another functional's values are for the same charges, from its own valence band, and may lie outside its own gap. They're left out where no such state was obtained in it, or its lowest isn't counted. A state isn't counted if a carrier has over 30% of its weight spread on the far half of the atoms, so shallow, hydrogen-like levels are missing, and such a donor or acceptor shows as charged across the gap. Nor is one in which the host breaks down at an extreme charge, by joining its anions with more holes than the parts bring or by further atoms leaving their sites, though most that have a milder charge's shape do count, as do most pairs with v_O at +2. Such states weren't searched in full. A state's energy is its cell's less the perfect cell's, with its electrons exchanged at the valence band's top and no reservoir for its atoms. Its nearest atoms are in Å from its middle. An atom's moment is the spin in its share of the cell, which can be a neighbour's dangling bond's. A small v is a vacancy.", "notes_with_values_in_HSE06_unless_they_name_another_method": [], "band_gap_eV": {"HSE06": 1.35, "r2SCAN": 1.03}, "binding_energies": {"at_fixed_charge": [{"reaction": "Cd_In(-1) + Si_In(+1) → Cd_In–Si_In(0)", "binding_eV": {"HSE06": 0.33, "r2SCAN": 0.32, "r2SCAN_in_the_large_cell": 0.32}}], "by_fermi_level_in_HSE06": [{"fermi_level": "the valence band's top", "reaction": "Cd_In(-1) + Si_In(+1) → Cd_In–Si_In(0)", "binding_eV": {"HSE06": 0.33}}, {"fermi_level": "mid-gap", "reaction": "Cd_In(-1) + Si_In(+1) → Cd_In–Si_In(0)", "binding_eV": {"HSE06": 0.33}}, {"fermi_level": "the conduction band's bottom", "reaction": "Cd_In(-1) + Si_In(+1) → Cd_In–Si_In(0)", "binding_eV": {"HSE06": 0.33}}], "between_neutral_defects_in_HSE06": {"binding_eV": {"HSE06": 1.68}, "with_their_carriers_in_the_crystal": ["Cd_In(-1)", "Si_In(+1)"]}, "further_apart_in_r2SCAN": {"charge": 0, "about": "Some pairings beyond nearest neighbours, on the nearest pair's kinds of site, each relaxed once at its spin, with no search. A negative energy means that it's bound more strongly.", "pairings": [{"sites_apart_Å": 5.91, "energy_above_the_nearest_pair_eV": {"r2SCAN": 0.13}}]}}, "stable_charges_in_HSE06": [0], "charge_transition_levels": [], "parts_alone": {"Cd_In": {"stable_charges_in_HSE06": [-1], "charge_transition_levels": []}, "Si_In": {"stable_charges_in_HSE06": [1], "charge_transition_levels": []}}, "states": [{"method": "HSE06, with r²SCAN's change to the finer mesh in its energy", "charge": 0, "stable_for_fermi_levels_eV": [0.0, 1.35], "net_spin_μB": 0, "structure": "One Cd lies on a 4-fold site of In, with 4 P at 2.55 to 2.63 Å. One Si lies on a 4-fold site of In, with 4 P at 2.28 to 2.32 Å. Those two atoms are 4.13 Å apart.", "energy_eV": {"HSE06": 2309.94}, "of_which_Kumagai_Oba_correction_eV": 0, "nearest_atoms": ["Cd -1.46 0.02 1.46", "Si 1.46 -0.02 -1.46", "P 0.14 -1.32 -0.14", "P 2.81 -1.33 -2.81", "P 0.12 1.33 -2.78", "P 2.78 1.34 -0.12", "P -2.99 1.47 0.02", "P -0.02 1.47 2.99", "P -2.95 -1.47 2.94"]}], "search": {"charges_tried": [-2, -1, 0, 1, 2], "r2SCAN_relaxations_in_the_small_cell": 229, "r2SCAN_relaxations_in_the_main_cell": 7, "HSE06_relaxations": 1}, "host_crystal": {"lattice": "relaxed in r²SCAN", "primitive_cell_Å": ["2.9536 -2.9536 0.0000", "-2.9536 0.0000 -2.9536", "2.9536 2.9536 0.0000"], "atoms_Å": ["In 0.0000 0.0000 0.0000", "P 1.4768 -1.4768 -1.4768"], "static_permittivity_in_r2SCAN_xx_yy_zz": [12.7, 12.7, 12.7], "supercells": {"small": {"atoms": 64, "nearest_image_Å": 11.8}, "main": {"atoms": 216, "nearest_image_Å": 17.7, "matrix": [[-3, -6, -3], [-3, 0, 3], [-3, 0, -3]], "k_point": [0.23, -0.23, -0.25]}, "large": {"atoms": 512, "nearest_image_Å": 23.6}}}, "run_times": ["search of many r²SCAN relaxations, four at a time, in the small cell, 9 runs (64 atoms): 754 to 1,750 s each on 16 vCPUs (AMD EPYC).", "r²SCAN relaxation, in the main cell, 9 runs: 4 to 14 s each on one H100.", "HSE06 band edges, in the primitive cell (2 atoms): 10 s on 32 vCPUs (AMD EPYC).", "r²SCAN band edges, in the primitive cell, 2 runs (2 atoms): 5 to 24 s each on 32 vCPUs (AMD EPYC).", "HSE06 relaxation, in the main cell, 2 runs: 12 to 15 s each on one H100.", "r²SCAN single point, in the main cell on 2×2×2 k-points, 5 runs: 8 to 9 s each on one H100.", "r²SCAN single point, in the main cell: 4 s on one H100.", "r²SCAN relaxation, in the large cell, 2 runs: 12 to 17 s each on one H100."]}